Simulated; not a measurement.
{"film": "Rh", "face": "Rh(111)", "precursor": "RhCl3", "co_reactants": ["Si2H6"], "about": "A calculated cycle of thermal atomic layer deposition (ALD), in growth on one face of the film itself, so it says nothing of nucleation on another material. Its values are calculated, and use a measurement only where they say so. The precursor and the process may never have been tried, and volatility wasn't calculated. * marks an adsorbed species, (g) a gas and (s) a solid. Formulas show which atoms are joined, and no multiple bonds.", "caveat": "In rev-vdW-DF2's tests of this slab with Cl, CO and an adatom, a finer k-mesh than the energies' moved an energy of adsorption by up to 0.01 eV (0.6%), a wider cell (where the site was the same) by 0.04 eV (2.1%), and more held layers by 0.06 eV (3.0%), where the percentages are of those energies' mean size. The clean slab has no moment in rev-vdW-DF2, but r²SCAN+rVV10 has a magnetic state that is 3 meV an atom lower, which isn't used.", "series": ["Thermal ALD on Rh(111) with Si2H6, in which the metal's precursor changes", "Thermal ALD on Rh(111) from RhCl3, in which the co-reactant changes", "Thermal ALD from RhCl3 and Si2H6, in which the film or its face changes"], "conditions": "RhCl3 at 10 Pa for 2 s, then Si2H6 at 100 Pa for 10 s, each followed by 5 s in vacuum. Single RhCl3 units are in equilibrium with larger molecules, which are taken to land as such units with no barrier.", "method": {"slab": "The slab was cut from the crystal at rev-vdW-DF2's lattice (a = 3.811 Å), and is 6.6 Å thick, with its lowest 50% of atoms held.", "dft": "Plane-wave PAW DFT in our DFT code. Each adsorbed fragment and each step was calculated alone on a slab about 11 to 14 Å wide. Learned potentials proposed poses and paths, and rev-vdW-DF2 gave the structures and the adsorbates' harmonic vibrations. r²SCAN+rVV10, optB88-vdW and RPBE are single points on those. optB88-vdW is close kin to rev-vdW-DF2, so their agreement shows little. RPBE has no dispersion, and can leave a molecule unbound on those structures, which acts as a false barrier to its landing, so its kinetics means little for bulky precursors.", "network": "The steps were listed by rule: the loss of each ligand, the scissions of small fragments, chosen transfers of H and of ligands, and the ways to volatile products. A step outside that list may be faster. A metal complex or silane that any of our cycles doses is taken only in the pose in which it lands, even where a step makes it on the face. Some have a form that is lower by 0.2 to about 2 eV, so such a step can be far too slow.", "rates": "Harmonic transition-state theory, on the adsorbates' own modes less a saddle's lowest, with those under 50 cm⁻¹ raised to that, and ideal gases with their full entropy. There's no tunnelling, and equivalent paths count once. Diffusion and a molecule's landing in its adsorbed state are assumed to have no barrier. An atom joins or leaves a solid, with no barrier, as a bare adatom. On a flat face a lone one usually lies well above the solid, so the last ligand may leave more easily at a real step or island. A metal atom can also do so with one of the face's O, as at a kink, and in a further run with one halogen. Either can give etching, which may or may not be real. Where DFT's layers of a compound film's own elements, or of Al or Zn, gather into islands, atoms also pass straight between those and the solids, which can speed etching as well as growth, though a step's values are a lone adatom's. Other atoms first have to leave theirs.", "simulation": "Our own mean-field rate equations, with 15 sites a nm² and nothing fitted to measurements, ran from the clean face for up to 100 cycles. Residues can go on building up for thousands, so even a growth that isn't marked as still changing may later fall, or stop. By-products never return, one with a metal, Si or B but no C or H leaves no faster than its vapour pressure in that functional allows (where it isn't also a reactant, and the calculated solids and 100 Pa of O2 can make it up; RPBE's is often many powers of ten above the others', and can give false etching), and the face keeps its structure. In a cycle, residues stay on top and block the face, and a solid that their chemical potentials favour is only noted. The precursor was also run by itself, on the steps that all its cycles on this face share, and once more with its metal's carbides, nitrides, oxides and phosphides free to grow and one atomic layer of the film within reach. Any carbon of its own can also become graphite, with no barrier, in a third such run, and in no other. In those three its own O, and its N except on a nitride, are crowded as its other fragments are. No other solid has a surface of its own, so the model can miss the growth of an oxide that ends a real window. The cycles ended sooner only where they repeated exactly, or were very slow to integrate. Any others are marked as still changing if their deposit varied by over 5% plus 0.005 atoms a nm² in the last 30, unless they swing. A swing's mean can depend on the time steps. Si or B that nothing takes up stays adsorbed, so its dose limits itself by assumption. Bare foreign adatoms that are under 1e-20 a site name no solid, unless the face also holds islands of them, or bare carbon chains.", "crowding": "A fragment's binding weakens as in DFT's layers of it, or of one with the same two or more atoms other than H, and steeply beyond the densest, which a small cell can make too sharp for a large ligand. Any other, and NH3, is raised by the layer's spreading pressure times its van der Waals footprint, and if it's volatile by at most its binding. Any attraction in DFT's layers is left out, unless single atoms gather into islands. A gas with a calculated vapour pressure counts as volatile above 1e-4 Pa, a sharp switch that can itself start or stop the growth. Only this cycle's own layers lend their curves, so another cycle on this face may crowd the same fragment differently. A molecule that may lie on top of the layer takes almost no room, so one that evaporates slowly can pile up past a layer. A metal complex's saddle is raised as its reactants are, and any other by the mean of its two sides. There are no hydrogen bonds between unlike species, so NH3 and H2O are hindered too much. In 5678 of our rev-vdW-DF2 calculations of a fragment or a saddle in a layer of another, made after this rule was chosen, the mean rise was 0.52 eV, and 0.80 eV by this rule, whose mean error was 0.50 eV (77% of the rises' mean size). 40% of those layers were of O, CO, Cl or F, and 75% on pure metals. A full layer can jam, since a step's products need their whole size in it, which can give a false lack of growth. Growth can be very sensitive to those sizes: making one residue 7% smaller cut one cycle's a hundredfold, and giving fragments that differ only in H their own sizes, in place of one, moved some onsets by over 200 K, in several functionals alike. The model also assumes that H crowds only H, that bare metal atoms crowd only each other, that a co-reactant's own O, N, halogen, Si, B, Al or Zn species crowd only each other (but for O beside a halide or oxide precursor), and that all the rest crowd each other. In DFT's layers those groups do crowd each other. The assumption stands in for a real layer's defects and for reactions on top of it, so the groups' amounts can add up to more than a real face holds. One further run has a single group."}, "checks_against_measurements": ["This model missed our pass mark against published processes (70% of each outcome right, and temperatures within 50 K, better than guessing their median and 75% in order). So did an earlier version, whose cases guided its changes. It ran at its own doses, on flat faces, and is fitted to no case, but wasn't built blind to any. Growth counted, self-limited or not, at any temperature that the paper tried, unless one foreign solid stayed favoured. The figures are rev-vdW-DF2's. Its new cases are too few for a pass. Of 6 processes that grew the metal, it grew it in 3, but all of those are just old cases with one more dose. In 6 that grew an oxide or a nitride, it grew no metal, but nothing else either. For 7 precursors, its temperatures of decomposition were a mean 219 K from the published ones (42% of the absolute temperature; +162 K with its sign), or 120 K (23%; +40 K) if their carbon can become graphite, against 85 K for guessing their median. Many of the published ones are only upper bounds, and one is disputed. On the old cases, which are no test of the changes, it grew the metal in 19 of the 24 that did (RPBE in 4, and rev-vdW-DF2 in 2 if every adsorbate crowds every other), and wrongly in 3 of the 11 that didn't. It was off by 78 K (16%; +58 K) in 18 lowest reported temperatures of growth, against 47 K for guessing, and by 267 K (50%; +255 K) in 8 of decomposition, or 126 K (24%; +37 K) with graphite, against 86 K. Temperatures outside 50 to 650 °C count as those ends, and without graphite 9 of the 15 precursors didn't decompose below 650 °C. Most of the processes that grew the metal burn the ligands of Ru, Rh or Ir, and none confirms the model's growth from a chloride, or of a silicide or an aluminide.", "Against the tabulated enthalpies of 26 whole reactions of 12 precursors (halides, carbonyls and RuO₄), for each molecule of precursor, the mean absolute error was 1.57 eV (47% of the mean size) in rev-vdW-DF2, 1.59 (47%) in r²SCAN+rVV10, 1.94 (57%) in optB88-vdW and 1.76 (52%) in RPBE. Every one was too far uphill in every method, so the methods' spread doesn't show this error. VASP repeated three of them in all but RPBE, and was a further 0.05 to 0.36 eV uphill (2% to 13% of the error). In rev-vdW-DF2, 93 differences between them of over 0.3 eV (5.1 on average) were 15% off, and 95% had the right sign. So rev-vdW-DF2 missed our pass mark (0.5 eV and 15%). For 3 that burn two precursors' ligands, the mean absolute error was 5.53 eV (8.9% of the mean size) in rev-vdW-DF2, 4.46 (7.1%) in r²SCAN+rVV10, 5.67 (9.1%) in optB88-vdW and 4.88 (7.8%) in RPBE. So rev-vdW-DF2 missed our pass mark (the same).", "Against 15 barriers of small molecules on Ru, Rh, Ir and NiAl, derived from measurements (three are those of functionals that match molecular beams, one of them RPBE), the mean absolute error was 0.41 eV (46% of the mean size) in rev-vdW-DF2, 0.50 (55%) in r²SCAN+rVV10, 0.35 (39%) in optB88-vdW and 0.16 (18%) in RPBE. On average rev-vdW-DF2 put the 7 from the gas 0.56 eV (77%) too low, the 5 splittings on the surface 0.29 eV (31%) too low and the 3 recombinations 0.28 eV (22%) too high. In rev-vdW-DF2, 29 differences between them of over 0.2 eV (0.87 on average) were 58% off, and 86% had the right sign. So rev-vdW-DF2 missed our pass mark (0.2 eV and 25%, with differences under 50% off and 85% right in sign). RPBE met it. Trends between faces are barely tested. No measured case had a halogen, a precursor or a large ligand, or was on Mo or a silicide.", "Against 9 binding energies of H, O and small molecules on Ru, Rh and Ir, derived from measurements, the mean absolute error was 0.33 eV (29% of the mean size) in rev-vdW-DF2, 0.49 (43%) in r²SCAN+rVV10, 0.33 (29%) in optB88-vdW and 0.29 (25%) in RPBE. In rev-vdW-DF2, all of them were too strong. RPBE's error is mostly that of NH₃ and two alkanes, which it binds too weakly or not at all. In rev-vdW-DF2, 7 differences between them of over 0.2 eV (0.61 on average) were 25% off, and 100% had the right sign. So rev-vdW-DF2 missed our pass mark (0.2 eV and 25%, with differences under 50% off and 85% right in sign). Trends between faces are barely tested. No measured case had a halogen, a precursor or a large ligand, or was on Mo or a compound."], "this_network": {"fragments": 27, "steps": {"with a saddle": 17, "with no saddle on their lowest proposed path": 4, "with an estimated top": 5, "dropped, since a fragment of theirs falls apart by itself": 11}, "layers": 5}, "how_steps_are_given": "Each functional's list is the reaction energy and the barrier (electronic, in eV), and log10 of the rate constant per second at 200, 300 and 400 °C. All are for the bare face, and count from reactants that lie apart, so crowding changes them. A rate is the constant times each reactant's coverage, and a landing's is for one site at its dose's pressure. The bonds and the prefactor are rev-vdW-DF2's, and the prefactor goes with the electronic barrier at 300 °C. The lists of fastest steps rank only scissions, chosen transfers and desorption, and not additions or most other reverse steps, which may be faster.", "cycle": {"simulation": "rev-vdW-DF2's at 325 °C", "outcome": "self-limited growth", "its last cycle's balance for each Rh atom, to two figures, without traces but with side reactions, which an endless supply of gas can make huge": "0.49 [RhCl3]2(g) + 0.53 Si2H6(g) → Rh(s) + 0.3 SiCl4(g) + 0.073 SiH2Cl2(g) + 0.63 SiCl2(g) + 0.059 SiH3Cl(g) + 0.17 Cl2(g) + 1.4 H2(g)", "doubt": "For its gases to leave at 325 °C, the model's crowding has to weaken their binding: SiCl2's by at least 1.2 eV. On a real face they may stay, or react in another way.", "route": "One closed route along that cycle's net flows, for one unit of Rh. Others run beside it, so its net reaction needn't be the balance.", "net": {"reaction": "1/2 [RhCl3]2(g) + 3/4 Si2H6(g) → Rh(s) + 3/2 SiCl2(g) + 9/4 H2(g)", "electronic energy, and free energy at 200, 300 and 400 °C with each gas at 1 bar, in eV": {"rev-vdW-DF2": [-2.08, -3.68, -3.98, -4.27], "r²SCAN+rVV10": [-1.59, -3.19, -3.49, -3.79], "optB88-vdW": [-1.97, -3.57, -3.87, -4.16], "RPBE": [-1.81, -3.41, -3.7, -4.0]}, "agreement": "The functionals agree on the sign at 300 °C, where they differ by up to 0.49 eV, or 13% of its mean size.", "by_other_methods": {"about": "Enthalpy at 298 K, partly from measurement. The gases and the solid's free atoms are in each method, in Gaussians, with rev-vdW-DF2's vibrations. The atoms condense by their elements' measured enthalpies of sublimation (CRC Handbook, 2000), and a compound forms from its elements in rev-vdW-DF2. It has no spin–orbit coupling, whose lowering of a heavy atom would put deposition further downhill. No rate or simulation uses it. Against the tabulated enthalpies of 12 reductions of gaseous halides and oxides by H₂, the mean absolute error was 0.46 eV (20% of the mean size) in ωB97M-V, 0.55 (23%) in ωB97M(2) and 0.35 (15%) in CCSD(T). So ωB97M-V missed our pass mark (0.5 eV and 15%). On the 26 reactions by which the slabs' methods were checked, the mean absolute error was 0.72 eV (21% of the mean size) in ωB97M-V, 0.85 (25%) in ωB97M(2) and 0.32 (9.4%) in CCSD(T). On the 3 that burn ligands, the mean absolute error was 1.68 eV (2.7% of the mean size) in ωB97M-V, 1.68 (2.7%) in ωB97M(2) and 0.32 (2.1%) in CCSD(T) (on the 1 that gave a value). No scored case had Rh or Ir.", "enthalpy_at_25_°C_eV": {"CCSD(T)": -2.66, "ωB97M-V": -2.95, "ωB97M(2)": -2.47}}}, "doses": [{"dose": "RhCl3", "sum": "1/2 [RhCl3]2(g) + 3/2 Si* → Rh(s) + 3/2 SiCl2(g)", "steps": [{"step": "[RhCl3]2(g) → 2 RhCl3*", "times": "1/2", "rev-vdW-DF2": [-7.93, 0.0, 3.6, 3.5, 3.3], "r²SCAN+rVV10": [-8.68, 0.0, 3.6, 3.5, 3.4], "optB88-vdW": [-7.87, 0.0, 3.6, 3.5, 3.3], "RPBE": [-4.94, 0.0, 2.7, 0.6, -0.9]}, {"step": "RhCl3* + Si* → RhCl2* + SiCl*", "times": "3/2", "rev-vdW-DF2": [-0.38, 0.2, 9.7, 10.1, 10.4], "r²SCAN+rVV10": [-0.41, 0.26, 9.1, 9.6, 9.9], "optB88-vdW": [-0.36, 0.21, 9.6, 10.0, 10.3], "RPBE": [-0.75, 0.0, 13.0, 12.8, 12.6], "bonds_at_the_saddle": "Rh–Cl 2.33 Å, Cl–Si 3.02 Å", "log10_prefactor": 11.9}, {"step": "RhCl2* → RhCl* + Cl*", "rev-vdW-DF2": [0.17, 0.32, 9.2, 9.8, 10.2], "r²SCAN+rVV10": [0.16, 0.32, 9.2, 9.8, 10.2], "optB88-vdW": [0.18, 0.31, 9.3, 9.9, 10.3], "RPBE": [0.17, 0.29, 9.5, 10.1, 10.5], "bonds_at_the_saddle": "Rh–Cl 3.07 Å", "log10_prefactor": 12.6}, {"step": "RhCl* → Rh* + Cl*", "rev-vdW-DF2": [-0.02, 0.23, 10.1, 10.5, 10.8], "r²SCAN+rVV10": [-0.03, 0.24, 10.0, 10.4, 10.8], "optB88-vdW": [0.03, 0.26, 9.7, 10.2, 10.6], "RPBE": [0.07, 0.32, 9.2, 9.7, 10.2], "bonds_at_the_saddle": "Rh–Cl 2.86 Å", "log10_prefactor": 12.5}, {"step": "RhCl2* + Cl* → RhCl3*, with no saddle by assumption", "times": "1/2", "note": "Many starts of RhCl3* fell apart as they relaxed on the learned potential PET-MAD, so the simulation lets it split and rejoin with no saddle, beside any path that has one. DFT didn't test that.", "reaction_energy_eV": {"rev-vdW-DF2": 0.32, "r²SCAN+rVV10": 0.42, "optB88-vdW": 0.25, "RPBE": 0.26}}, {"step": "SiCl* + Cl* → SiCl2*", "times": "3/2", "rev-vdW-DF2": [0.59, 0.7, 5.8, 7.0, 8.0], "r²SCAN+rVV10": [0.7, 0.83, 4.3, 5.8, 6.9], "optB88-vdW": [0.52, 0.63, 6.4, 7.6, 8.4], "RPBE": [0.44, 0.59, 6.9, 8.0, 8.8], "bonds_at_the_saddle": "Si–Cl 2.60 Å", "log10_prefactor": 13.2}, {"step": "SiCl2* → SiCl2(g)", "times": "3/2", "rev-vdW-DF2": [3.41, 3.41, -18.5, -12.4, -8.1], "r²SCAN+rVV10": [4.01, 4.01, -24.8, -17.6, -12.5], "optB88-vdW": [3.34, 3.34, -17.8, -11.8, -7.6], "RPBE": [2.53, 2.53, -9.1, -4.6, -1.5], "log10_prefactor": 17.6}, {"step": "Rh* → Rh(s)", "reaction_energy_eV": {"rev-vdW-DF2": -1.55, "r²SCAN+rVV10": -1.62, "optB88-vdW": -1.47, "RPBE": -1.36}}]}, {"dose": "Si2H6", "sum": "3/4 Si2H6(g) → 9/4 H2(g) + 3/2 Si*", "steps": [{"step": "Si2H6(g) → 2 SiH* + 4 H*", "times": "3/4", "note": "No minimum was found for Si2H6*, whose pieces stand for it.", "rev-vdW-DF2": [-5.88, 0.0, 5.0, 5.0, 4.9], "r²SCAN+rVV10": [-6.68, 0.0, 5.0, 5.0, 4.9], "optB88-vdW": [-5.43, 0.0, 5.0, 5.0, 4.9], "RPBE": [-4.41, 0.0, 5.0, 5.0, 4.9]}, {"step": "SiH* → Si* + H*", "times": "3/2", "rev-vdW-DF2": [-0.16, 0.56, 7.4, 8.4, 9.1], "r²SCAN+rVV10": [-0.17, 0.59, 7.1, 8.2, 8.9], "optB88-vdW": [-0.1, 0.58, 7.2, 8.2, 9.0], "RPBE": [-0.03, 0.62, 6.8, 7.9, 8.7], "bonds_at_the_saddle": "Si–H 1.55 Å", "log10_prefactor": 13.3}, {"step": "2 H* → H2*, with no saddle by assumption", "times": "9/4", "note": "Many starts of H2* fell apart as they relaxed on the learned potential PET-MAD, so the simulation lets it split and rejoin with no saddle, beside any path that has one. DFT didn't test that.", "reaction_energy_eV": {"rev-vdW-DF2": 0.57, "r²SCAN+rVV10": 0.62, "optB88-vdW": 0.53, "RPBE": 0.53}}, {"step": "H2* → H2(g)", "times": "9/4", "rev-vdW-DF2": [0.47, 0.47, 9.4, 10.2, 10.7], "r²SCAN+rVV10": [0.65, 0.65, 7.4, 8.6, 9.3], "optB88-vdW": [0.39, 0.39, 10.3, 10.9, 11.3], "RPBE": [0.22, 0.22, 12.0, 12.3, 12.6], "log10_prefactor": 14.3}]}]}, "competing_reactions": {"fastest_steps_of_each_reactant_and_ligand": {"RhCl3*": [{"step": "RhCl3* → RhCl2* + Cl*, with no saddle by assumption", "note": "Many starts of RhCl3* fell apart as they relaxed on the learned potential PET-MAD, so the simulation lets it split and rejoin with no saddle, beside any path that has one. DFT didn't test that.", "reaction_energy_eV": {"rev-vdW-DF2": -0.32, "r²SCAN+rVV10": -0.42, "optB88-vdW": -0.25, "RPBE": -0.26}}, {"step": "RhCl3* + Si* → RhCl2* + SiCl*", "values": "as above"}, {"step": "RhCl3* → RhCl2* + Cl*", "rev-vdW-DF2": [-0.32, 0.36, 7.6, 8.3, 8.8], "r²SCAN+rVV10": [-0.42, 0.28, 8.5, 9.1, 9.4], "optB88-vdW": [-0.25, 0.37, 7.6, 8.2, 8.7], "RPBE": [-0.26, 0.42, 7.0, 7.8, 8.4], "bonds_at_the_saddle": "Rh–Cl 2.40 Å", "log10_prefactor": 11.5}, {"step": "RhCl3* → RhCl3(g)", "rev-vdW-DF2": [4.92, 4.92, -34.0, -25.0, -18.8], "r²SCAN+rVV10": [5.32, 5.32, -38.2, -28.5, -21.7], "optB88-vdW": [4.88, 4.88, -33.6, -24.7, -18.5], "RPBE": [3.1, 3.1, -14.5, -9.0, -5.1], "log10_prefactor": 18.2}]}, "the_precursor_alone": {"about": "One dose and purge of the precursor on the clean face at 400 °C, in rev-vdW-DF2's simulation.", "gases_given_off_less_taken_up_per_nm2": {"Cl2(g)": 120, "[RhCl3]2(g)": -34, "RhCl3(g)": -18, "Cl(g)": 0.0066}, "left_on_each_nm2": {"Cl*": 7.1}, "doubt": "For its gases to leave at 400 °C, the model's crowding has to weaken their binding: Cl2's by at least 2.1 eV. On a real face they may stay, or react in another way.", "one_of_its_routes": "[RhCl3]2(g) → 2 Rh(s) + 3 Cl2(g)", "steps": [{"step": "[RhCl3]2(g) → 2 RhCl3*", "values": "as above"}, {"step": "RhCl3* → RhCl2* + Cl*, with no saddle by assumption", "times": "2", "values": "as above"}, {"step": "RhCl2* → RhCl* + Cl*", "times": "2", "values": "as above"}, {"step": "RhCl* → Rh* + Cl*", "times": "2", "values": "as above"}, {"step": "2 Cl* → Cl2(g)", "times": "3", "note": "No minimum was found for Cl2*, whose pieces stand for it.", "rev-vdW-DF2": [4.38, 4.38, -30.0, -22.0, -16.4], "r²SCAN+rVV10": [5.01, 5.01, -36.7, -27.6, -21.2], "optB88-vdW": [4.31, 4.31, -29.2, -21.4, -15.9], "RPBE": [3.31, 3.31, -18.7, -12.7, -8.5], "log10_prefactor": 16.4}, {"step": "Rh* → Rh(s)", "times": "2", "values": "as above"}]}, "by_thermodynamics": {"about": "Each reactant's most favourable overall reaction by itself or with the film, whatever its rate, among the calculated solids and this network's gases, by rev-vdW-DF2's free energy at 300 °C.", "RhCl3": "none", "Si2H6": {"reaction": "4 Rh(s) + Si2H6(g) → 2 Rh2Si(s) + 3 H2(g)", "electronic energy, and free energy at 200, 300 and 400 °C with each gas at 1 bar, in eV": {"rev-vdW-DF2": [-4.72, -5.75, -5.93, -6.13], "r²SCAN+rVV10": [-5.0, -6.02, -6.21, -6.4], "optB88-vdW": [-4.33, -5.35, -5.54, -5.74], "RPBE": [-4.35, -5.38, -5.56, -5.76]}, "agreement": "The functionals agree on the sign at 300 °C, where they differ by up to 0.67 eV, or 12% of its mean size."}}, "decomposition_in_the_gas": {"method": "Single points in Gaussian bases in our DFT code, on PBE0-D3(BJ) structures, for the single steps that a search with the learned potential OrbMol-v2 found likeliest. Saddles have transition-state theory's rates, and bonds that break without one a ceiling, from rejoining at every collision. The rates are for 10 Pa of the vapour in 100 Pa of N2, and are forward ones alone, so less is lost where the products rejoin. Surfaces, chains and routes of several steps aren't counted, and can be far faster. Against 5 measured rates of silanes' and aluminium alkyls' eliminations at high pressure, the rates were off by a mean factor of 18.1 in ωB97M-V, 19.8 in PBE0-D3(BJ) and 86.0 in r²SCAN-D4. As free-energy barriers, in ωB97M-V, 8 differences between them of over 0.2 eV (0.68 on average) were 29% off, and 100% had the right sign. So ωB97M-V missed our pass mark (tenfold, with differences under 50% off and 85% right in sign). No transition metal's rate was checked, nor the slowing at low pressure. These rates aren't in the simulation.", "RhCl3": {"fastest_at_400_°C": "RhCl3 → RhCl2 + Cl", "doubts": ["These are the rates of the route through single RhCl3 alone, and neither the vapour's rate nor a ceiling on it: at 300 °C it's mostly oligomers, which may decompose far faster by themselves.", "Some of these results are doubtful; see the notes after them."], "log10 of the calculated channels' forward rate per second at 200, 300 and 400 °C": {"ωB97M-V": [-12.2, -7.0, -3.5], "PBE0-D3(BJ)": [-12.3, -7.2, -3.6], "r²SCAN-D4": [-15.4, -9.7, -5.8], "ωB97M(2)": [-15.4, -9.7, -5.7], "CCSD(T)": [-13.5, -8.1, -4.4]}, "notes_on_the_results": {"doubts": ["The splitting of Rh2Cl6 isn't counted as decomposition. In ωB97M-V, under 0.1% of the formula units in 10 Pa are single RhCl3 at 100 °C, and 17.1% at 400 °C. The total lacks their reactions with each other, and the oligomers' own channels.", "The fastest channel, RhCl3 → RhCl2 + Cl, needs a change of spin, so its real rate may be lower by many powers of ten."]}}, "Si2H6": {"fastest_at_400_°C": "Si2H6 → SiH4 + SiH2", "doubts": ["Some of these results are doubtful; see the notes after them."], "log10 of the calculated channels' forward rate per second at 200, 300 and 400 °C": {"ωB97M-V": [-7.6, -3.8, -1.2], "PBE0-D3(BJ)": [-9.8, -5.4, -2.5], "r²SCAN-D4": [-9.9, -5.5, -2.6], "ωB97M(2)": [-8.0, -4.1, -1.5], "CCSD(T)": [-8.0, -4.1, -1.5]}, "notes_on_the_results": {"doubts": ["This molecule is one of the check's. At 327 °C and high pressure, ωB97M-V's rate for single molecules is 25 times too fast."]}}}}, "simulated_growth": {"about": "Simulated every 25 °C. Growth is the metal's atoms a nm² in the last cycle, and counts from 0.15. It's unlimited, as in chemical vapour deposition, if it's over 30 or if a dose of the precursor by itself still deposits over a quarter as much after 200 to 1,900 s of it, on the shared steps, which lack any traps or routes that this cycle's add. That deposit may then still be changing, by tenfold or more. What one reactant deposits otherwise is named at about that share, and etching is a net loss of the metal. Such rates assume an endless supply of gas. Self-limited growth needn't be saturated, since the cycle may clear the residues that stop a reactant by itself. A window is where growth is self-limited, the metal's share of the deposit is within 9 at.% of the film's, the precursor doesn't go on depositing with its residues, and no foreign solid is named. One is named only if it's favoured at the end of every dose (in unlimited growth, of the precursor's), among the elements and the incomplete set of compounds, nearly all binary, that were calculated. The face also has to hold over one atom a nm² of each of its foreign elements, even if only in whole ligands, so a solid may be favoured within a window too. Of several, the one that gains most for each of its atoms is named, though another may be more stable. All four functionals put every checked deposition from a halide, a carbonyl or RuO4 too far uphill, by about half of its enthalpy's mean size, so a lack of growth, or etching, may be false even where they agree.", "doubt": "In rev-vdW-DF2, if it is as volatile as RhI3, RhCl3's dose is over 10,000 times its vapour pressure at 50 to 575 °C, so it would probably just condense there. The model doesn't let it, so any growth there may be false. At 75 °C in rev-vdW-DF2; 100 °C in r²SCAN+rVV10; 50 °C in optB88-vdW the cycles don't settle, but swing, and their mean is given. Such swings need the model's uniform layer, and may not be real. Whether rev-vdW-DF2 has a window rests on which adsorbates are assumed to crowd each other.", "rev-vdW-DF2": {"°C": [100, 150, 200, 250, 300, 350, 400], "Rh in a cycle": [3.4, 4.9, 10, 12, 18, 26, 98], "Rh from the precursor alone": [0, 0, 0.014, 0.25, 1.9, 11, 83], "where_the_layer_swings_from_cycle_to_cycle_so_that_the_last_ones'_mean_is_given": "75 °C", "at_50_°C_where_the_cycles_give_no_growth": {"left_on_each_nm2": {"Si*": 16, "RhCl2*": 3.4}, "most_limiting_step": "The face is still slowly filling with Cl, of which the doses remove less than they bring."}}, "r²SCAN+rVV10": {"outcomes": {"50 °C": "no growth of Rh, with solid Rh3Si4 favoured", "75 °C": "no growth of Rh, with solid Si favoured", "100 °C": "no growth of Rh, with solid RhSi favoured", "125 to 200 °C": "self-limited growth, with solid RhSi favoured", "225 to 325 °C": "self-limited growth, with solid Rh2Si favoured", "350 to 400 °C": "self-limited growth", "425 to 650 °C": "unlimited growth"}, "°C": [100, 150, 200, 250, 300, 350, 400], "Rh in a cycle": [0.14, 3.5, 7.0, 10, 11, 17, 20], "Rh from the precursor alone": [0, 0, 0, 0.013, 0.33, 1.6, 4.5], "where_the_layer_swings_from_cycle_to_cycle_so_that_the_last_ones'_mean_is_given": "100 °C", "at_100_°C_where_the_cycles_give_no_growth": {"left_on_each_nm2": {"Si*": 16, "RhCl2*": 3.2, "H*": 0.58, "Cl*": 0.25}}}, "optB88-vdW": {"outcomes": {"50 to 150 °C": "self-limited growth, with solid RhSi favoured", "175 to 250 °C": "self-limited growth, with solid Rh2Si favoured", "275 to 325 °C": "self-limited growth", "350 to 650 °C": "unlimited growth"}, "°C": [100, 150, 200, 250, 300, 350, 400], "Rh in a cycle": [3.4, 6.3, 11, 14, 18, 23, 70], "Rh from the precursor alone": [0, 0, 0.0075, 0.18, 1.3, 8.2, 54], "where_the_layer_swings_from_cycle_to_cycle_so_that_the_last_ones'_mean_is_given": "50 °C"}, "RPBE": {"outcomes": {"50 to 75 °C": "self-limited growth, with solid RhSi favoured", "100 to 175 °C": "self-limited growth, with solid Rh2Si favoured", "200 to 225 °C": "self-limited growth", "250 to 650 °C": "unlimited growth"}, "°C": [100, 150, 200, 250, 300, 350, 400], "Rh in a cycle": [11, 13, 14, 18, 54, 250, 970], "Rh from the precursor alone": [0.0055, 0.41, 2.0, 5.4, 40, 230, 960]}, "rev-vdW-DF2, if every adsorbate crowds every other": {"50 to 650 °C": "no growth of Rh, with solid RhSi favoured"}, "rev-vdW-DF2, if a metal atom can join or leave the film with one halogen, as at a kink": {"50 °C": "no growth of Rh, with solid Rh3Si4 favoured", "75 to 150 °C": "self-limited growth, with solid RhSi favoured", "175 to 250 °C": "self-limited growth, with solid Rh2Si favoured", "275 to 300 °C": "self-limited growth", "325 to 650 °C": "unlimited growth"}}, "one_simulated_cycle": {"about": "Cycle 3 of rev-vdW-DF2's simulation at 325 °C, on each nm². Only the largest amounts are given.", "doses": [{"dose": "RhCl3", "gases_given_off_less_taken_up": {"[RhCl3]2(g)": -9.8, "SiCl2(g)": 8.0, "SiCl4(g)": 6.1, "Cl2(g)": 3.3, "RhCl3(g)": -0.55}, "left_after_its_purge": {"Cl*": 7.3, "SiCl3*": 2.1}}, {"dose": "Si2H6", "gases_given_off_less_taken_up": {"H2(g)": 29, "Si2H6(g)": -11, "SiCl2(g)": 4.7, "SiH2Cl2(g)": 1.5, "SiH3Cl(g)": 1.2, "HCl(g)": 0.034, "SiH4(g)": 0.0078}, "left_after_its_purge": {"Si*": 16, "Cl*": 0.17}}]}, "simulated_window_up_to_400_°C": {"rev-vdW-DF2": "300 to 325 °C", "r²SCAN+rVV10": "350 to 400 °C", "optB88-vdW": "275 to 325 °C", "RPBE": "200 to 225 °C", "agreement": "All have one, but no temperature is in all of them.", "rev-vdW-DF2, if every adsorbate crowds every other": "none", "rev-vdW-DF2, if a metal atom can join or leave the film with one halogen, as at a kink": "275 to 300 °C", "solids_within_a_cycle": "At 325 °C rev-vdW-DF2 favours solid Rh3Si4 after Si2H6, by 1.53 eV an atom. The model keeps such atoms on top, for another dose to remove, so a real film may be less pure, or that solid.", "self-limited growth, without the window's other conditions": {"rev-vdW-DF2": "75 to 325 °C", "r²SCAN+rVV10": "125 to 400 °C", "optB88-vdW": "50 to 325 °C", "RPBE": "50 to 225 °C"}}}